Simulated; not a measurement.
{"formula": "K4AuICl2", "space_group": "P2/m", "property": "band gap", "method": {"name": "HSE06, without phonons or spin–orbit coupling, but for the values that name the coupling", "program": "dft", "known_error": "In our tests on 150 semiconductors to which it gave 1 to 4 eV, HSE06 missed the measured gap by 0.3 eV on average, and was up to about 1 eV too narrow in ionic ones."}, "notes": ["The change that spin–orbit coupling makes to the gap is from HSE06 made self-consistent with it.", "In our tests on 16 gaps under 4 eV, HSE06 with the coupling was 0.2 eV narrower than measured on average, and it can be 1 eV narrower in an ionic crystal.", "Coordinates of k are in the reciprocal axes of the conventional cell."], "structure": {"cell": {"a": 7.924, "b": 4.581, "c": 8.078, "beta": 109.14}, "sites": [["K", "2m", 0.2351, 0, 0.7235], ["K", "2n", 0.2511, 0.5, 0.2713], ["Au", "1a", 0, 0, 0], ["I", "1e", 0.5, 0.5, 0], ["Cl", "1f", 0, 0.5, 0.5], ["Cl", "1g", 0.5, 0, 0.5]], "relaxed_in": "r²SCAN+rVV10", "starting_structure": "a calculated one from the Alexandria database"}, "values": {"band_gap_eV": 3.64, "gap_type": "direct", "valence_top_at": "zone-boundary point k = (0, 0.5, 0)", "conduction_bottom_at": "zone-boundary point k = (0, 0.5, 0)", "least_direct_gap_eV": 3.64, "band_gap_with_spin_orbit_eV": 3.56, "least_direct_gap_with_spin_orbit_eV": 3.56}, "ground_state": {"method": "r²SCAN+rVV10", "program": "dft", "energy_above_hull_meV_per_atom": 51, "band_gap_eV": 3.41, "band_gap_with_spin_orbit_eV": 3.28, "magnetic_order": "none"}, "run_times": {"this_property": ["HSE06 single point with band energies, 2 runs (8 atoms): 6 s (18 k-points, bands at 1 k-point) and 9 s (16 k-points, bands at 2 k-points) on 16 vCPUs.", "HSE06+SOC single point with band energies (8 atoms, 18 k-points, bands at 1 k-point): 50 s on 16 vCPUs (Intel Xeon).", "Together these used 17 vCPU-minutes."]}}